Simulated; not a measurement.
{"film": "amorphous MgAl₂O₄", "guest": "Mo", "charge": "0", "method": "Plane-wave PAW DFT in our DFT code, at Γ, in fixed periodic cells with one added atom of the guest. Many starts were proposed by a learned potential, and r²SCAN found every structure here, with a cutoff of 330 eV, coarse grids and a held total spin. Energies are single points at those structures, with a free spin and the program's search for lower electronic states, in r²SCAN, r²SCAN+rVV10 and PBEsol at 570 eV, and in HSE06 and DD-PBE0 at 510 eV. (The cutoffs are smooth, and the program's warnings quote their upper ends, 10% higher.) Another method may prefer another site, spin or path than r²SCAN's. DD-PBE0 is PBE0 with 1/ε∞ of exact exchange, here 0.36. A full shell with a wide gap was tested for a magnetic state only in r²SCAN. There is no spin–orbit coupling, and no thermal or zero-point term. A cell's highest filled and lowest empty Kohn–Sham levels are given where they lie at the guest, shifted for its images, which can put them outside the gap.", "cells": "The film is modelled by 6 periodic cells, with no surface, which were chosen from 8 for a low energy and a wide gap. First the learned potential PET-MAD-S 1.6 quenched them from the melt at a median rate of about 60 K/ps, with springs to keep hot anions from pairing. r²SCAN, in an earlier build of our DFT code, then aged each by keeping whichever of over 100 local disturbances lowered it, and r²SCAN+rVV10 relaxed it to zero stress. This record uses 2 of them.", "check_against_measurements": "This film and charge haven't been checked. In the method's main check, which it missed, singly charged ions' barriers in SiO₂ and As₂Se₃ were about a quarter too low. Six looser comparisons were from 56% too low to 31% too high, and four disputed or doubtful measurements were missed by factors of 2 to 9.", "known_errors": "Cells' barriers scatter by a median 21% of their mean. A missed chain leaves a barrier too high, and a missed site too low. Searched twice as hard from another seed, 11 barriers under 2.8 eV moved by a mean of 7% (37% at worst). Higher ones are usually too high: 11 moved by a mean of 12% (39% at worst), mostly downwards. The RPA, at r²SCAN's structures, differed from 113 full shells' barriers by a mean of 4%, and VASP's r²SCAN from 14 barriers by 1%. In cells four times as large, 9 barriers at charge +1 moved by a mean of 1.4%, and 3 other saddles weren't found again. Real films have rarer and deeper traps, and other defects, than a few small cells do.", "film_alone": {"atoms_in_a_cell": {"Al": 30, "Mg": 15, "O": 60}, "density_g_per_cm3": 3.11, "r²SCAN_permittivity_at_Γ_as_a_median_of_three_cells": {"static": 8.49, "optical": 2.79}, "gap_at_Γ_eV": {"r²SCAN": 4.29, "r²SCAN+rVV10": 4.22, "PBEsol": 3.54, "HSE06": 5.33, "DD-PBE0": 7.17}}, "definitions": "A cell's barrier is the highest top on the lowest chain of hops found that takes the guest from its lowest site to a site at least 10 Å away, and counts from the lowest site. The search, in r²SCAN, pulled the guest from the low sites in many directions, ran elastic bands between some of them, converged the saddles that mattered, and relaxed to both sides of each. The other methods were run only at the first site and r²SCAN's one or two highest tops, so they can miss their own highest. It's that atom's own barrier, with no field and no other defect. The charge is the whole cell's, and the barrier has no correction for its images. The film's strain energy is that of its atoms as they stand, with the guest taken away, over the untouched film. Its lasting change compares the last site with the first, each emptied and relaxed. Two of the film's atoms count as bonded up to 0.33 Å over their covalent radii's sum, unless both are Si, Ge, B or P and they share two or more N, O or C neighbours. A bond is listed as broken or made only if their distance also changes by over 0.5 Å, and a metal's contacts with metals, Si or Ge aren't listed.", "this_charge's_mean_energy_over_the_stablest_at_mid-gap_eV": {"r²SCAN": 2.39, "HSE06": 3.38}, "mean_barrier_eV": {"r²SCAN": 3.31, "r²SCAN+rVV10": 3.31, "PBEsol": 3.44, "HSE06": 3.25, "DD-PBE0": 3.27}, "methods_spread_percent_of_r²SCAN's": 6, "methods_agree_on_the_cells'_order": false, "rates": {"about": "log₁₀ of the rate a second of such a move, from each method's mean barrier, with an assumed prefactor of 10¹³ a second, no field, and the film and the charge unchanged. An error of 0.2 eV is 1.5 powers of ten at 400 °C.", "100 °C": {"r²SCAN": -31.7, "r²SCAN+rVV10": -31.7, "PBEsol": -33.5, "HSE06": -30.9, "DD-PBE0": -31.2, "r²SCAN's_slowest_and_fastest_cells": [-33.5, -29.9]}, "400 °C": {"r²SCAN": -11.8, "r²SCAN+rVV10": -11.8, "PBEsol": -12.8, "HSE06": -11.3, "DD-PBE0": -11.5, "r²SCAN's_slowest_and_fastest_cells": [-12.8, -10.8]}}, "by_cell": {"cell 1": {"search": "15 paths that a learned potential proposed, 1197 pulls and 39 bands met 551 sites and 138 converged saddles, in 52,236 force calls, of which the last 4,467 gained little or nothing. It had gone on from a lower site that was found after it first ended.", "barrier_eV": {"r²SCAN": 3.18, "r²SCAN+rVV10": 3.19, "PBEsol": 3.63, "HSE06": 3.03, "DD-PBE0": 3.01}, "r²SCAN": {"lowest_site": {"film's_bonds_changed": {"broken": {"Al–O": 4, "Mg–O": 7}, "made": {"Al–O": 6, "Mg–O": 10}}, "neighbours_Å": "O 2.08, O 2.10, O 2.14, O 2.43, Al 2.63", "guest's_Bader_charge_e": 0.09, "cell's_moment_μB": 2.0, "guest's_Hirshfeld_moment_μB": 1.64, "highest_filled_level": {"over_the_film's_valence_edge_eV": 3.0, "share_on_the_guest": 0.5}, "film's_strain_energy_eV": 6.04, "atoms_within_3.6_Å_of_the_guest_xyz": "O 1.79 -0.88 0.59; O -1.50 1.44 0.28; O -1.34 -0.56 -1.57; O -0.29 0.39 2.38; Al 1.10 1.40 -1.93; Al -0.28 2.72 0.18; Al 2.16 -1.12 -1.31; O -0.36 -2.79 0.17; Mg -2.15 -1.85 -0.30; Al -1.94 0.87 1.94; Al 1.30 -2.64 0.84; O -2.83 -0.63 1.25; O -0.18 2.77 -1.64; Al -0.50 -0.83 -3.10; O 2.84 0.72 -1.44; Mg 3.11 0.72 0.70; O 0.83 3.09 1.52; O 0.07 0.91 -3.45; Mg 1.05 1.71 2.95; O 1.17 -1.54 -3.02"}, "highest_top": {"distance_from_the_lowest_site_Å": 4.2, "film's_bonds_changed_since_then": {"broken": {"Al–O": 8, "Mg–O": 12}, "made": {"Al–O": 4, "Mg–O": 8}}, "neighbours_Å": "O 2.14, O 2.18, O 2.40, Al 2.50, O 2.54, O 2.58, Mg 2.85", "guest's_Bader_charge_e": 0.71, "cell's_moment_μB": 2.0, "guest's_Hirshfeld_moment_μB": 2.37, "highest_filled_level": {"over_the_film's_valence_edge_eV": 3.76, "share_on_the_guest": 0.65}, "film's_strain_energy_eV": 4.41, "atoms_within_3.6_Å_of_the_guest_xyz": "O 0.96 -1.91 -0.07; O -0.18 -0.67 -2.07; O -0.45 2.32 -0.44; Al 1.84 -1.08 1.29; O -2.52 0.04 0.35; O 1.24 0.35 2.24; Mg -1.89 1.86 1.02; Al 1.25 -1.77 -1.91; Al -2.42 -1.69 0.69; O 2.55 -0.67 -1.75; O -1.10 -2.55 1.57; Al -0.26 -3.20 -0.04; O 2.77 1.64 -0.50; Mg 2.39 1.73 1.41; Mg 0.11 0.83 -3.24; O -1.90 -2.70 -0.78; O -1.41 0.86 3.03; Mg -1.90 -1.54 -2.50"}, "hops": [{"top_eV": 2.23, "neighbours_at_the_top_Å": "O 2.06, O 2.11, O 2.12, O 2.32, Al 2.60, O 2.76", "next_site_eV": 0.91, "neighbours_there_Å": "O 1.96, O 1.99, O 2.16, Al 2.70, Al 2.72", "guest_moves_Å": 0.3, "film's_largest_move_Å": 3.9, "lesser_sites_passed": 1}, {"top_eV": 3.04, "neighbours_at_the_top_Å": "O 2.04, O 2.21, O 2.33, O 2.40, Al 2.40, Al 2.58, O 2.64, Mg 2.81", "next_site_eV": 1.52, "neighbours_there_Å": "O 2.08, O 2.11, O 2.16, O 2.19, O 2.71, Al 2.92", "guest_moves_Å": 2.7, "film's_largest_move_Å": 2.6, "lesser_sites_passed": 2}, {"top_eV": 3.18, "top_is": "the highest point of a pull or a band, as no saddle converged", "neighbours_at_the_top_Å": "O 2.14, O 2.18, O 2.40, Al 2.50, O 2.54, O 2.58, Mg 2.85", "next_site_eV": 1.6, "neighbours_there_Å": "O 2.10, O 2.12, O 2.24, O 2.39, O 2.51, Mg 2.68, Al 2.80", "guest_moves_Å": 0.2, "film's_largest_move_Å": 0.9, "lesser_sites_passed": 1}, {"top_eV": 3.12, "neighbours_at_the_top_Å": "O 2.07, O 2.13, O 2.31, O 2.43, Al 2.55", "next_site_eV": 1.37, "neighbours_there_Å": "O 2.08, O 2.12, O 2.16, O 2.28, Al 2.45, Mg 2.85", "guest_moves_Å": 5.7, "film's_largest_move_Å": 1.8, "lesser_sites_passed": 5}, {"top_eV": 1.99, "neighbours_at_the_top_Å": "O 2.17, O 2.25, O 2.36, Al 2.53, Mg 2.56, O 2.65, O 2.73, Al 2.80", "next_site_eV": 1.18, "neighbours_there_Å": "O 2.10, O 2.16, O 2.31, O 2.38, Al 2.62, Mg 3.42", "guest_moves_Å": 2.5, "film's_largest_move_Å": 0.7, "lesser_sites_passed": 4}, {"top_eV": 2.86, "neighbours_at_the_top_Å": "O 2.11, O 2.19, O 2.39, O 2.39, Al 2.47, O 2.59, Mg 2.82, Mg 2.84", "next_site_eV": 2.83, "neighbours_there_Å": "O 2.14, O 2.24, O 2.24, O 2.31, Al 2.54, O 2.65, Mg 3.00", "guest_moves_Å": 1.5, "film's_largest_move_Å": 1.6}], "film's_bonds_changed_at_the_end": {"broken": {"Al–O": 8, "Mg–O": 13}, "made": {"Al–O": 5, "Mg–O": 8}}, "lasting_change_in_the_film_eV": -0.06}}, "cell 2": {"search": "10 paths that a learned potential proposed, 264 pulls and 12 bands met 153 sites and 47 converged saddles, in 11,870 force calls, of which the last 5,118 gained little or nothing.", "barrier_eV": {"r²SCAN": 3.45, "r²SCAN+rVV10": 3.43, "PBEsol": 3.26, "HSE06": 3.47, "DD-PBE0": 3.53}, "r²SCAN": {"lowest_site": {"film's_bonds_changed": {"broken": {"Mg–O": 1}, "made": {"Mg–O": 2}}, "neighbours_Å": "O 2.06, O 2.10, O 2.16, O 2.33, Al 2.51", "guest's_Bader_charge_e": 0.08, "cell's_moment_μB": 2.0, "guest's_Hirshfeld_moment_μB": 1.68, "highest_filled_level": {"over_the_film's_valence_edge_eV": 3.11, "share_on_the_guest": 0.59}, "film's_strain_energy_eV": 3.55, "atoms_within_3.6_Å_of_the_guest_xyz": "O -1.62 0.60 1.13; O -0.96 0.36 -1.84; O 1.14 -1.02 -1.52; O 0.92 0.85 1.96; Al 0.82 -2.37 -0.13; Al -0.51 1.89 1.72; Al -0.68 -1.45 -2.23; Mg 2.35 0.58 -1.55; Al 0.73 -0.73 2.76; Mg -2.86 0.35 -1.37; Al -0.17 1.49 -2.93; O -0.56 3.22 0.68; O -0.98 -1.43 2.88; O -0.43 -3.04 -1.37; O -2.56 -2.25 0.60; O 3.52 0.13 0.15; Mg 2.90 1.14 1.70; Al -2.18 0.06 2.80; Al -1.37 -2.77 1.75; O 2.34 2.49 -1.11"}, "highest_top": {"distance_from_the_lowest_site_Å": 9.6, "film's_bonds_changed_since_then": {"broken": {"Mg–O": 3}, "made": {"Mg–O": 2}}, "neighbours_Å": "O 1.97, O 2.15, O 2.24, Mg 2.46, Mg 3.19", "guest's_Bader_charge_e": 0.18, "cell's_moment_μB": 2.0, "guest's_Hirshfeld_moment_μB": 1.59, "highest_filled_level": {"over_the_film's_valence_edge_eV": 3.37, "share_on_the_guest": 0.63}, "film's_strain_energy_eV": 3.27, "atoms_within_3.6_Å_of_the_guest_xyz": "O -1.17 0.56 -1.48; O 1.01 -1.84 0.47; O 0.78 0.84 1.93; Mg -1.27 0.01 2.11; Al 1.55 -1.74 -1.31; Al -0.06 0.20 -2.85; O 1.60 -0.36 -2.39; Al -1.71 2.20 -1.05; Al 2.52 0.67 1.57; O -0.37 3.03 -0.18; Mg 2.11 1.54 -1.84; O 0.14 -2.77 -1.61; Al -0.20 -3.21 0.16; O 2.99 1.28 -0.05; Mg -0.09 2.77 1.79; Al 1.43 -2.10 2.14; O -3.00 -0.24 1.42; O -1.76 1.90 2.41"}, "hops": [{"top_eV": 2.15, "neighbours_at_the_top_Å": "O 2.02, O 2.18, O 2.21, Al 2.37, Al 2.58, O 2.64", "next_site_eV": 1.82, "neighbours_there_Å": "O 2.09, O 2.28, O 2.29, O 2.32, Al 2.38, O 2.41, Al 2.50", "guest_moves_Å": 2.1, "film's_largest_move_Å": 0.8}, {"top_eV": 2.05, "neighbours_at_the_top_Å": "O 2.22, O 2.26, Al 2.35, O 2.36, O 2.38, Al 2.44, O 2.58, Mg 2.83", "next_site_eV": 0.97, "neighbours_there_Å": "O 2.04, O 2.27, O 2.35, O 2.63, Al 2.65, Mg 2.74", "guest_moves_Å": 1.4, "film's_largest_move_Å": 0.9}, {"top_eV": 2.89, "neighbours_at_the_top_Å": "O 2.08, O 2.15, O 2.53, Al 2.60, O 2.60, O 2.71", "next_site_eV": 2.0, "neighbours_there_Å": "O 2.11, O 2.22, O 2.25, O 2.32, O 2.76", "guest_moves_Å": 2.5, "film's_largest_move_Å": 0.4, "lesser_sites_passed": 1}, {"top_eV": 2.16, "neighbours_at_the_top_Å": "O 2.24, O 2.27, O 2.51, O 2.54, Mg 2.81", "next_site_eV": 1.25, "neighbours_there_Å": "O 2.15, O 2.19, O 2.27, Al 2.52, Mg 2.67, O 2.69", "guest_moves_Å": 2.5, "film's_largest_move_Å": 1.0, "lesser_sites_passed": 2}, {"top_eV": 2.92, "neighbours_at_the_top_Å": "O 2.06, O 2.15, O 2.33, Mg 2.54, Al 2.58, O 2.60, O 2.77", "next_site_eV": 2.41, "neighbours_there_Å": "O 2.04, O 2.13, O 2.34, O 2.39, O 2.43, Al 2.55, Mg 2.55", "guest_moves_Å": 2.1, "film's_largest_move_Å": 0.8, "lesser_sites_passed": 1}, {"top_eV": 3.45, "neighbours_at_the_top_Å": "O 1.97, O 2.15, O 2.24, Mg 2.46, Mg 3.19", "next_site_eV": 2.17, "neighbours_there_Å": "O 2.08, O 2.11, O 2.21, O 2.49, Al 2.63, Mg 2.93", "guest_moves_Å": 1.3, "film's_largest_move_Å": 2.1, "lesser_sites_passed": 1}], "film's_bonds_changed_at_the_end": {"broken": {"Al–O": 2, "Mg–O": 5}, "made": {"Al–O": 2, "Mg–O": 6}}, "lasting_change_in_the_film_eV": 1.2}}}, "doubts": ["Some of these results are doubtful; see the notes after them."], "notes_on_the_results": {"doubts": ["At the highest top in cell 1, in r²SCAN, r²SCAN+rVV10, PBEsol, HSE06 and DD-PBE0, an electron lies in the film, away from the guest.", "At the highest top in cell 1, the state in PBEsol has a moment of about 4 μB, but the structure was found with 2.", "The highest top in cell 1 is the highest point of a pull or a band, as no saddle converged, so it's rough, and more often too high than too low.", "In cell 2 the guest leaves the film damaged, so a lower way probably exists, which may be a collective one."]}, "run_times": ["further relaxations at one charge, in r²SCAN at the searches' cutoff, in our DFT code, 2 runs (106 atoms): 106 to 150 s each on one H100.", "a stretch of the search for hops, in r²SCAN at the searches' cutoff, in our DFT code, 9 runs (106 atoms): 754 to 2,627 s each on one H100.", "searches for saddles and their ends with a learned potential, and not DFT, 6 runs (106 atoms): 638 to 909 s each on one shared H100.", "saddles from proposed paths, in r²SCAN at the searches' cutoff, in our DFT code, 3 runs (106 atoms): 367 to 468 s each on one H100.", "bands that could complete a lower chain, in r²SCAN at the searches' cutoff, in our DFT code, 4 runs (106 atoms): 53 to 131 s each on one H100.", "relaxations of the film with the guest taken out, in r²SCAN at the searches' cutoff, in our DFT code, 3 runs (105 atoms): 138 to 278 s each on 4 vCPUs (AMD EPYC 9755).", "single points in r²SCAN, with the search for lower states, in our DFT code, 9 runs (105 to 106 atoms): 73 to 1,015 s each on 8 vCPUs (AMD EPYC 9755, Intel Xeon).", "single points in r²SCAN, then r²SCAN+rVV10, then PBEsol, with the search for lower states, in our DFT code, 5 runs (106 atoms): 232 to 346 s each on 8 vCPUs (AMD EPYC 9755).", "single points in HSE06, then DD-PBE0, with the search for lower states, in our DFT code, 5 runs (106 atoms): 34 to 45 s each on one H100."]}